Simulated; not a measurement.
{"formula": "NaFeS2", "space_group": "C2/m", "property": "band gap and magnetic moments under pressure", "method": {"name": "r²SCAN+rVV10, from cells of slightly less and more volume with the shape and atoms relaxed, at 0 K", "program": "dft", "known_error": "In our tests of r²SCAN on nine mostly stiff crystals without moments, the gap's dE/d ln V was on average 1.0 eV from the measured one and its dE/dP 7 meV per GPa, though a soft crystal's error per GPa can be many times that, and those tests say nothing of a magnet's slopes."}, "notes": ["The remaining notes are on the crystal's structure and ground state.", "Another structure of this formula, one from our own calculations in space group P-1, lies 21 meV per atom below the crystal.", "Without a U, the gap in r²SCAN+rVV10 of a compound with moments on an open d shell can be several times too narrow.", "r²SCAN+rVV10 can choose the wrong magnetic order, or give one to a crystal that really has none."], "caution": "Some of these results are doubtful; see the notes after them.", "structure": {"cell": {"a": 11.972, "b": 5.321, "c": 6.045, "beta": 114.41}, "sites": [["Na", "4i", 0.1891, 0, 0.7576], ["Fe", "4g", 0, 0.2511, 0], ["S", "4i", 0.1394, 0, 0.2662], ["S", "4i", 0.4131, 0, 0.1781]], "relaxed_in": "r²SCAN+rVV10", "starting_structure": "a calculated one from the Materials Project"}, "values": {"gap_slope_with_pressure_meV_per_GPa": -99.9, "gap_slope_with_log_volume_eV": 2.09, "least_direct_gap_slope_with_log_volume_eV": 1.94, "log_moment_slope_with_log_volume": 0.3, "hydrostatic_bulk_modulus_GPa": 20.9}, "ground_state": {"method": "r²SCAN+rVV10", "program": "dft", "energy_above_hull_meV_per_atom": 45, "band_gap_eV": 1.33, "magnetic_order": "antiferromagnetic"}, "notes_on_the_results": {"notes": ["With 2% less and more volume (steps of 0.02 in ln V), and the shape and atoms relaxed, in the same magnetic order, the pressure changes by +0.45 and −0.39 GPa, which is a bulk modulus of 20.9 GPa. Each 1% of volume changes a by 0.30%, b by 0.20% and c by 0.41%, and the angles too.", "The r²SCAN+rVV10 gap changes by −44 meV when squeezed and by +40 meV when stretched, so dE/d ln V is 2.09 eV and dE/dP is −99.9 meV per GPa.", "The least direct gap changes by −40 meV when squeezed and by +38 meV when stretched, so its dE/d ln V is 1.94 eV and its dE/dP is −92.8 meV per GPa.", "The integral of the spin density's size, which is 0.91 μB per atom, changes by −0.61% when squeezed and by +0.58% when stretched, so d ln m/d ln V is 0.30.", "In this method a strain lowers the structure's energy, so it is mechanically unstable, and these results are for it with its symmetry kept.", "The remaining notes are on the crystal's structure and ground state.", "The crystal's relaxation began in space group I222 with 8 atoms in the primitive cell, and didn't keep that symmetry."]}, "run_times": {"this_property": ["r²SCAN+rVV10 relaxation in a fixed cell, 9 runs (16 atoms, 120 k-points, spin-polarised): from 37 s (2 steps) to 2.3 min (5 steps) on 16 vCPUs (Intel Xeon), summing to 12 min.", "r²SCAN+rVV10 single point, 3 runs (8 atoms, spin-polarised): from 12 s (245 k-points) to 19 s (240 k-points) on 16 vCPUs (Intel Xeon), summing to 45 s.", "r²SCAN+rVV10 single point with band energies, 3 runs (8 atoms, bands at 66 k-points, spin-polarised): from 15 s to 24 s (both of those: 245 k-points) on 16 vCPUs (Intel Xeon), summing to 57 s.", "Together these used 3.5 vCPU-hours."]}}